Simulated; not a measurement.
{"formula": "MoAl6", "space_group": "Cmcm", "property": "relaxed structure and formation energy", "method": {"name": "r²SCAN", "program": "dft", "known_error": "On alloys and other crystals with few anions or none in our tests, it missed measured formation enthalpies by 0.05 eV per atom and volumes by 1.5% on average. Its competing phases and elements may have used any of our builds. Put on one zero, their energies agreed within 0.13 meV per atom in nine of ten, but about one magnetic run in fifty ended in another state."}, "notes": ["A learned potential took the relaxation's first steps, and DFT finished it. No distortion of lower symmetry was looked for, except any that an order of spins or orbitals brings, so the crystal may be unstable against one.", "The hull is built from a list of measured and predicted phases of these elements, in the same method. Most of those were relaxed by a learned potential and then loosely by DFT, which in a few left the potential's cell as it was.", "In our tests the cohesive energies of 22 transition metals missed by 0.4 eV per atom on average, and a compound carries its elements' errors in proportion.", "The states at the Fermi level are averaged over about 0.1 eV.", "A label such as Al1 counts that element's sites, in the structure's order.", "The formation energy is relative to bcc Mo and fcc Al.", "Our list of phases has no other structure of this formula, so none was compared."], "values": {"formation_energy_eV_per_atom": -0.108, "energy_above_hull_meV_per_atom": 120, "cohesive_energy_eV_per_atom": 3.99, "band_gap_eV": 0.0, "states_at_fermi_level_per_eV_per_atom": 0.37, "unenhanced_sommerfeld_coefficient_mJ_per_K2_per_mol_of_atoms": 0.86, "density_g_per_cm3": 3.68, "volume_Å3_per_atom": 16.61, "magnetic_order": "none", "dimensions_of_bonding": 3, "is_polar": false, "nearest_neighbours_Å": {"Al–Al": 2.52, "Mo–Al": 2.56}, "neighbours": {"Mo": "10 Al at 2.56 to 2.69 Å", "Al1": "2 Mo at 2.63 Å and 9 Al at 2.67 to 3.01 Å", "Al2": "10 Al at 2.52 to 3.01 Å and 1 Mo at 2.56 Å", "Al3": "2 Mo at 2.66 and 2.69 Å and 9 Al at 2.76 to 2.99 Å"}, "lowest_mixture_of_other_formulas": [{"formula": "MoAl5", "space_group": "P6_322", "share_of_atoms": 0.857, "formation_energy_eV_per_atom": -0.266, "structure_is_from": "the Materials Project"}, {"formula": "Al", "share_of_atoms": 0.143}], "energy_above_that_mixture_meV_per_atom": 120}, "structure": {"cell": {"a": 7.665, "b": 6.755, "c": 8.981}, "sites": [["Mo", "4c", 0, 0.0483, 0.25], ["Al", "8e", 0.1745, 0, 0], ["Al", "8f", 0, 0.374, 0.1036], ["Al", "8g", 0.1801, 0.7124, 0.25]], "relaxed_in": "r²SCAN", "before_relaxation": {"source": "a calculated one from the Alexandria database", "space_group": "Cmcm", "cell": {"a": 7.708, "b": 6.8, "c": 9.028}, "sites": [["Mo", "4c", 0, 0.049, 0.25], ["Al", "8e", 0.1745, 0, 0], ["Al", "8f", 0, 0.3742, 0.1031], ["Al", "8g", 0.1791, 0.7117, 0.25]]}}, "notes_on_the_results": {"notes": ["No lower state came from starting with parallel or opposed spins."]}, "run_times": {"relaxation_and_ground_state": ["The learned potential PET-MAD, first guess at the structure, which DFT may not use (14 atoms): 17 s on 4 vCPUs (Intel Xeon).", "r²SCAN single point, 6 runs (14 atoms): from 9 s (144 k-points, light settings) to 36 s (144 k-points, spin-polarised, light settings) on 4 vCPUs (Intel Xeon), summing to 1.8 min.", "r²SCAN single point, 5 runs: from 8 s to 17 s (both of those: 28 atoms, 72 k-points, spin-polarised, light settings) on 16 vCPUs (Intel Xeon), summing to 63 s.", "r²SCAN relaxation (14 atoms, 192 k-points, 6 steps): 12 s on 16 vCPUs (Intel Xeon).", "r²SCAN single point with band energies (14 atoms, 192 k-points, bands at 187 k-points): 8 s on 16 vCPUs (Intel Xeon).", "Together these used 30 vCPU-minutes."]}}